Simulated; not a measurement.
{"formula": "WCo3", "space_group": "P6_3/mmc", "property": "dilute substitutional solute", "of": {"solute": "Ru"}, "method": {"name": "r²SCAN supercell, relaxed in a fixed cell and corrected for its strain", "program": "dft", "known_error": "In pure non-magnetic metals, plain r²SCAN missed 22 measured heats of solution by 0.13 eV on average and up to 0.5, 32 changes of volume by 0.6 Å³ and up to 3.8, with transition metals' the worst, and 18 bindings with a vacancy by 0.07 eV and up to 0.2, and all three heats at saturation were 0.3 to 0.7 eV too high; no compound was checked; no magnet was checked in this functional."}, "notes": ["One atom of Ru took the place of one of Co or W in an antiferromagnetic supercell of 64 atoms that repeats every 9.7 Å, and the atoms were relaxed in the fixed cell. Each of three unlike sites was calculated.", "The values leave out spin–orbit coupling.", "The remaining notes are on the crystal's structure and ground state.", "r²SCAN puts the magnetic metals Cr, Fe and Co too low in energy beside many of their compounds, so one that has been made can seem unstable, most of all where that element is among its competing phases.", "A non-collinear magnetic order, of which none was calculated, may be lower.", "r²SCAN can give a metal moments that are too large, or that the real one lacks, and can choose the wrong order."], "caution": "The crystal's structure or ground state is in some doubt; see the notes after the results.", "structure": {"cell": {"a": 5.071, "c": 4.131}, "sites": [["W", "2c", "1/3", "2/3", 0.25], ["Co", "6h", 0.8373, 0.6746, 0.25]], "relaxed_in": "r²SCAN", "starting_structure": "a measured one from the Crystallography Open Database"}, "values": {"replaces": "Co", "heat_of_solution_from_its_element_eV": 0.1, "chemical_potential_of_the_replaced_atom_for_that_heat_from_its_element_eV": 0.0, "heat_of_solution_at_saturation_eV": 0.17, "change_of_volume_Å3_per_solute_atom": 4.1}, "ground_state": {"method": "r²SCAN", "program": "dft", "energy_above_hull_meV_per_atom": 88, "magnetic_order": "antiferromagnetic"}, "notes_on_the_results": {"notes": ["Its heat of solution on Co is 0.10 eV, counted from hcp Ru (space group P6_3/mmc). By these energies the host lies above a mixture of other phases, and so can't grow in equilibrium. The conditions that those would set stand in for its growth, with a chemical potential, counted from the element at 0 K, of 0.00 eV for Co. The heat would be 0.10 eV on Co and 0.68 eV on W. At saturation the heat on Co is 0.17 eV, with chemical potentials, counted from the elements at 0 K, of −0.07 eV for Ru and 0.00 eV for Co, in equilibrium with elemental Co, elemental W and solid WRu₃ from the Materials Project. The higher the heat at saturation, the less dissolves. The host lies 88 meV per atom above its competing phases of other formulas, and is taken as level with them for the chemical potentials, which is a convention: setting them by the host and some of those phases could move a heat by many times that much.", "With the Ru on Co, relaxing moves the nearest atoms: 8 Co by 0.03 Å outwards; 4 W by 0.03 Å outwards. The Ru stays on the site, and as nearest neighbours has 8 Co at 2.49 to 2.64 Å and 4 W at 2.56 to 2.59 Å. By the cell's stress and the host's bulk modulus, each atom of Ru would swell the crystal by 4.1 Å³, or 35% of a mean atom's volume. For the fixed cell's strain, 0.01 eV has been taken off its energy there. The Ru itself has next to no moment. The cell has a net moment of 1.28 μB.", "On Co the Ru would change the volume by +4.1 Å³, and has 8 Co at 2.49 to 2.64 Å and 4 W at 2.58 Å. On W it would change the volume by −0.6 Å³, and has 12 Co at 2.53 Å.", "No site between the atoms was calculated. Each cell was relaxed again after the Ru had been pushed 0.3 Å off its place, so that no symmetry could hold it. That gained no more than 0.02 eV. A lower form may still have been missed. Zero-point motion and the entropy of vibrations are left out.", "The remaining notes are on the crystal's structure and ground state.", "In its magnetic order, a distortion strains the crystal by up to 0.6% and shifts atoms by up to 0.01 Å, which is averaged out in the structure that is given."]}, "run_times": {"this_property": ["Choice of a supercell: 3 s on 16 vCPUs (AMD EPYC).", "r²SCAN single point, 9 runs (spin-polarised): from 26 s (16 atoms, 864 k-points) to 2.7 min (64 atoms, 3×3×3 k-mesh) on 16 vCPUs (AMD EPYC), summing to 15 min.", "r²SCAN single point, 3 runs (64 atoms, 6×6×6 k-mesh, spin-polarised): 5.8 to 7.8 min each on 32 vCPUs (AMD EPYC), summing to 20 min.", "r²SCAN relaxation in a fixed cell, 9 runs (64 atoms, 3×3×3 k-mesh, spin-polarised): from 2.2 min (4 steps) to 8.4 min (7 steps) on 16 vCPUs (AMD EPYC), summing to 39 min.", "Together these used 25 vCPU-hours.", "Its runs, timed or not, include those on the perfect crystal, but not any shared ones behind its elements' energies and its competing phases."]}}